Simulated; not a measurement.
{"fragment": "Co(PF3)4", "formula": "CoP4F12", "face": "CoSi₂(110)", "about": "Part of a network of reactions for the thermal atomic layer deposition of CoSi2 on itself. The slab was cut from the crystal at rev-vdW-DF2's lattice (a = 5.349 Å), and is 7.6 Å thick, with its lowest 60% of atoms held and Co and Si outermost. In rev-vdW-DF2 its surface energy is 16% above that of the lowest face that was tried, (111), at chemical potentials midway between those of the film's equilibria with its two neighbouring solids. In rev-vdW-DF2's tests of this slab with Cl, CO and an adatom, a finer k-mesh than the energies' moved an energy of adsorption by up to 0.03 eV (1.8%), a wider cell (where the site was the same) by 0.02 eV (1.3%), and more held layers by 0.03 eV (1.8%), where the percentages are of those energies' mean size.", "method": "Plane-wave PAW DFT. rev-vdW-DF2 made the structures and vibrations, from starts that learned potentials proposed, and r²SCAN+rVV10, optB88-vdW and RPBE are single points on those structures. optB88-vdW is close kin to rev-vdW-DF2, so their agreement shows little, and RPBE has no dispersion, so it binds large fragments too weakly. A star marks what is adsorbed. Each fragment is alone in its cell on a clean face, where a film that grows is crowded and rough. Energies are electronic, with no zero-point energy unless they say so. The slab is Co40Si80, with its lowest 72 atoms held, in a cell of 1.62 nm² by 27.5 Å, with a dipole correction. Its k-mesh is 2×2 shifted for structures and 2×2 shifted for energies, which are extrapolated from a Gaussian smearing of 0.2 eV. Each energy had a search for lower electronic states. rev-vdW-DF2's also tested for a magnet, and the other methods have spin only where it found one. Free molecules and solids were relaxed in rev-vdW-DF2 too, in cells and meshes of their own, and each method has one cutoff for them and the slab. Atoms count as bonded within 1.22 times the sum of their covalent radii plus 0.1 Å, and hollows of different stacking aren't told apart. Wavenumbers are with the slab held still, so by the reduced mass the stretch of a bond to one of its atoms is too low, by up to about half where that atom is much the lighter.", "search": "The learned potential PET-MAD relaxed 112 starts, which were made by docking it at random sites. It then tried 96 changes to the lowest. Another learned potential relaxed 144 more starts. DFT relaxed 4 of the proposed structures.", "known_errors": ["Against 9 binding energies of H, O and small molecules on Ru, Rh and Ir, derived from measurements, the mean absolute error was 0.33 eV (29% of the mean size) in rev-vdW-DF2, 0.49 (43%) in r²SCAN+rVV10, 0.33 (29%) in optB88-vdW and 0.29 (25%) in RPBE. In rev-vdW-DF2, all of them were too strong. RPBE's error is mostly that of NH₃ and two alkanes, which it binds too weakly or not at all. In rev-vdW-DF2, 7 differences between them of over 0.2 eV (0.61 on average) were 25% off, and 100% had the right sign. So rev-vdW-DF2 missed our pass mark (0.2 eV and 25%, with differences under 50% off and 85% right in sign). Trends between faces are barely tested. No measured case had a halogen, a precursor or a large ligand, or was on Mo or a compound.", "In all 26 whole reactions that were checked against tabulated enthalpies (of metal halides, carbonyls and RuO₄), all four methods put the way from the gaseous precursor to the film too far uphill, by a mean 1.6 to 1.9 eV a molecule (47% to 57% of the mean size). Their spread doesn't show this error, and how it's shared among the steps is unknown.", "A random 75 early fragments were searched again, about three times as hard and from another seed. In rev-vdW-DF2 that found a state over 0.1 eV lower (3% of a mean formation energy) in 6 of them, by at most 0.8 eV. The larger ones among them had had about 50 to 65 starts on PET-MAD, where later ones have 112."], "first_starts_that_became_something_else_on_PET-MAD": {"Co(PF2)2(PF3)2* + 2 F*": 26, "Co(PF2)(PF3)2* + PF3* + F*": 11, "Co(PF)(PF3)2* + PF3* + 2 F*": 8, "Co(PF2)(PF3)3* + F*": 8, "others": 35}, "formation_energy_eV": {"reaction": "Co(solid) + 12 HF(g) + 4 PH3(g) → Co(PF3)4* + 12 H2(g)", "rev-vdW-DF2": -7.65, "r²SCAN+rVV10": -8.41, "optB88-vdW": -8.41, "RPBE": -4.24, "range": "4.17 eV, 58% of their mean size (0.76 eV without RPBE)", "signs": "agree"}, "in_rev-vdW-DF2": {"bonded": "no bond to the slab", "bonds_to_the_slab_Å": "none, and the nearest contact is 2.47 Å", "own_bonds_Å": {"Co1–P3": 2.08, "F2–P3": 1.59, "P3–F4": 1.59, "P3–F5": 1.59, "Co1–P7": 2.07, "F6–P7": 1.58, "P7–F8": 1.57, "P7–F9": 1.58, "Co1–P11": 2.06, "F10–P11": 1.6, "P11–F12": 1.63, "P11–F13": 1.59, "Co1–P15": 2.06, "F14–P15": 1.6, "P15–F16": 1.59, "P15–F17": 1.6}, "bader_charge_e": -0.57, "bader_charges_e": {"Co1": -0.04, "F2": -0.79, "P3": 2.25, "F4": -0.82, "F5": -0.81, "F6": -0.79, "P7": 2.41, "F8": -0.79, "F9": -0.79, "F10": -0.81, "P11": 2.21, "F12": -0.82, "F13": -0.79, "F14": -0.81, "P15": 2.25, "F16": -0.79, "F17": -0.83}, "work_function_eV": {"clean": 5.1, "with_it": 5.67}, "largest_move_of_a_slab_atom_Å": 0.17, "wavenumbers_cm-1": "13 17 22 31 33 40 47 49 55 61 62 69 86 91 96 167 178 179 204 209 213 214 218 219 320 333 334 342 345 355 360 364 378 389 391 487 494 495 500 676 748 760 769 781 782 785 788 791 844 846 857", "poses_and_their_eV_above_it_on_the_structures_mesh": [["no bond to the slab", 0.0], ["Co to 2 Co and 2 Si; P to 2 Si (×2)", 0.58]], "structure_Å": "Co1 0.00 0.00 3.63; F2 1.70 -2.31 4.85; P3 1.08 -1.77 3.48; F4 2.41 -1.97 2.63; F5 0.37 -3.13 3.08; F6 -0.79 1.23 6.42; P7 -0.04 0.05 5.69; F8 1.31 0.12 6.50; F9 -0.71 -1.15 6.48; F10 -0.04 3.10 2.86; P11 0.84 1.87 3.38; F12 2.15 2.22 2.48; F13 1.39 2.60 4.68; F14 -2.83 -1.37 2.88; P15 -2.04 -0.06 3.35; F16 -2.95 0.20 4.63; F17 -2.81 0.97 2.40"}, "doubts": ["Some of these results are doubtful; see the notes after them."], "notes_on_the_results": {"doubts": ["In DFT 1 of its 4 starts didn't stay whole, and the lowest of those became Co(PF2)(PF3)3* + F*, so this minimum may be a high and short-lived one, whose energy is no guide to how strongly the face binds it."]}, "run_times": ["a search for a fragment's poses with the learned potential PET-MAD (137 atoms): 1,964 s on 16 vCPUs (AMD EPYC).", "relaxations with a learned potential, and not DFT (137 atoms): 48 s on one shared H100.", "rev-vdW-DF2 relaxation of a slab, 5 runs (120 to 137 atoms): 55 to 1,126 s each on 16 vCPUs (AMD EPYC, Intel Xeon).", "rev-vdW-DF2 single point on a slab, with a search for lower electronic states, 3 runs (120 to 137 atoms): 70 to 646 s each on 16 vCPUs (AMD EPYC, Intel Xeon).", "r²SCAN+rVV10 single point on a slab, with a search for lower electronic states, 2 runs (120 to 137 atoms): 239 to 391 s each on 16 vCPUs (AMD EPYC, Intel Xeon).", "optB88-vdW single point on a slab, with a search for lower electronic states, 2 runs (120 to 137 atoms): 33 to 109 s each on 16 vCPUs (AMD EPYC, Intel Xeon).", "RPBE single point on a slab, with a search for lower electronic states, 2 runs (120 to 137 atoms): 49 to 81 s each on 16 vCPUs (AMD EPYC, Intel Xeon).", "rev-vdW-DF2 force constants of an adsorbate by finite differences in the DFT code, 3 runs (137 atoms): 1,537 to 1,676 s each on 16 vCPUs (AMD EPYC, Intel Xeon)."]}